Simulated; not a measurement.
{"reaction": "[Pt(OH)₄(H₂O)₂] + C₂H₈N₂ ⇌ [Pt(C₂H₈N₂)(OH)₄] + 2 H₂O", "what": "Exchange of hydroxide, oxide or water for C₂H₈N₂, to give Pt(IV) with 1 × ethylenediamine, at a net charge of 0", "ligand": {"name": "ethylenediamine", "as_a_neutral_molecule": "C₂H₈N₂", "SMILES_without_its_movable_protons,_and_with_its_donors_numbered": "[NH2:1]CC[NH2:2]"}, "about": "An equilibrium in water at 25 °C and infinite dilution, of the sort that decides what wet etches, cleans and polishes dissolve and keep in solution. A complex here has one central atom, and is given in its lowest form found, with whatever number of bound waters that has. Ions and ligands are crossed to fill series, so many of these species would really precipitate, polymerise or react further, or form too slowly to be seen, and none of that is considered.", "series": ["Exchange of hydroxide, oxide or water for C₂H₈N₂, to give M(IV) with 1 × ethylenediamine, at a net charge of 0", "Exchange of hydroxide, oxide or water for L, with a charge of 0, to give Pt(IV) with 1 × L, at a net charge of 0", "Exchange of hydroxide, oxide or water for C₂H₈N₂, to give Pt(IV) with n × ethylenediamine, at a net charge of 0", "Exchange of hydroxide, oxide or water for C₂H₈N₂, to give Pt(IV) with 1 × ethylenediamine, at a net charge of q"], "method": {"solvent": "There are two models of the water, both inside a continuum. The fuller one gives each solute 12 explicit outer waters, beyond any that are bound to its centre. The other has no outer waters. The continuum has no hydrogen bonds, and hydrates small or highly charged ions too weakly, so without outer waters a reaction that neutralises charge is often too favourable by many powers of ten.", "structures": "The learned potential OrbMol-v2, with a cheap continuum and corrections from DFT, searched the number of bound waters, the donors, the protons' places, the shape and the conformation. The lowest forms were then relaxed in B3LYP-D4 by PySCF, in C-PCM water with SMD's radii, with def2-SVP on H to F, def2-TZVP on heavier atoms (less the main groups' f functions), and diffuse functions on N, chalcogens and halogens. They were ranked by their free energy in ωB97M-V, the main method, less 8 kJ/mol for each bound water, which is our estimate of its gain from outer waters. The lowest was given outer waters, as were any close second and any likely form with one or two more bound waters, which may last only among outer ones. The lowest of those was then taken, by that method and the potential's vibrations, or by DFT's own where those were in doubt. It's used in every method. The model with no outer waters uses the form from which that cluster was begun, which needn't be its own lowest. Except under its clusters, a species is described below as it is with no outer waters.", "outer_waters": "The learned potential searched about 250 arrangements of the outer waters on that form, and B3LYP-D4 relaxed the whole of the likeliest cluster in which the solute keeps its protons and ligands. Its vibrations are from one-sided differences of DFT's forces, less the potential's estimate of their anharmonic error. A solute X has the chemical potential of X(H₂O)₁₂, less that of (H₂O)₁₂ at a twelfth of the liquid's concentration. One minimum so stands for the liquid's many arrangements. Bound waters may come off as it relaxes, which leaves more than 12 outer ones, and those further ones are subtracted at water's own chemical potential. The solute's conformation isn't searched again among the waters, so it may keep an inner hydrogen bond that they would really open. A free ligand, or an ion with only water's ligands, usually has the mean of two or three independent searches. Any CCSD(T) value with outer waters is ωB97M-V's, plus what CCSD(T) changes in the reaction without them, in which each proton is for this counted as H₃O⁺ less H₂O. There is none if a species has another form among the waters.", "free_energies": "All methods share the terms for nuclear motion: a rigid rotor with B3LYP-D4's unscaled harmonic vibrations, from differences of its forces, with Grimme's free-rotor entropy for modes under about 100 cm⁻¹. Small imaginary wavenumbers, which waters' nearly free turns often give, count as real. The terms include the spin's multiplicity and the symmetry number, which for a complex and its clusters is that of its donors on the nearest ideal polyhedron, halved if it's chiral and its ligand isn't. A linear complex has the whole molecule's, if that is larger. Other forms, conformers and orbital degeneracy aren't counted. Solutes are at 1 mol/L, and water is the pure liquid.", "energies": "Final energies are single points by PySCF, in the def2-TZVPD basis with density fitting, in SMD's continuum of water at 25 °C, with SMD18's radii for Br and I and at least 2 Å for each metal. Elements past Kr have def2's scalar-relativistic core potentials, and there is no other relativity, no spin–orbit coupling and no counterpoise correction. The second continuum is C-PCM, with 1.2 times the van der Waals radii (1.32 Å for H, and at least 2.4 Å for metals) and no surface tensions. The values in a vacuum are on the same structures. There most ions with two or more negative charges don't bind their last electrons, which only the basis holds in. CCSD(T) is a composite estimate of its basis limit in a vacuum, with ωB97M-V's solvation energy added: Hartree–Fock in quadruple zeta, MP2's correlation extrapolated from triple and quadruple zeta (both by PySCF), and Psi4's DLPNO-CCSD(T) less its local MP2 in triple zeta, with its normal cut-offs, but for a tight one on pairs and looser ones on triples. The bases are jun-cc-pV(n+d)Z for H, B to F and Al to Cl, cc-pwCVnZ for the d block, and aug-cc-pwCVnZ less its highest diffuse shell for the heavier p block, with core potentials from Cu on. The d block's outer cores and the heavier p block's d shells are correlated, and other cores are frozen. On 14 small reactions of ours, the local approximation was 0.014 eV (0.6% of their mean size) from canonical CCSD(T) on average, and at most 0.04 eV (3%), and bound every complex a little too weakly.", "water": "With outer waters, a water molecule's chemical potential is the step from (H₂O)₁₂ to (H₂O)₁₃, by the means of about 16 searches of each. Without them, it's that of one molecule in the continuum, at 55.34 mol/L.", "properties": "Charges, spins and Wiberg's bond orders are of ωB97M-V's orbitals in SMD, in intrinsic atomic orbitals that are built on the free atoms' Hartree–Fock orbitals. The frontier levels are that calculation's too, where the lowest empty one is often a diffuse state, and the dipole is about the centre of mass.", "tests": "Of 464 species that were searched again with twice the starts, 13 came out over 14 kJ/mol lower with outer waters, which is 2.5 powers of ten in a constant, and 13 as much higher. The largest fall was 25 kJ/mol. Of 925 searches of outer waters on ions that had several, 1 ended over 25 kJ/mol above their middle one, or the lower of two. Such a stray is left out, but wouldn't be noticed in a complex with a ligand, which nearly always has only one. In 189 reactions with no outer waters, ωB97M-V/def2-QZVPPD was 2.9 kJ/mol from the main method on average (4.2% of their free energies' mean size). In 189 reactions with no outer waters, ωB97M-V by Psi4 was 0.9 kJ/mol from the main method on average (1.3% of their free energies' mean size).", "runs": "The runs below include those on rival forms, whose warnings needn't apply to the forms that are used."}, "doubts": ["Some of these results are doubtful; see the notes after them."], "results": [{"model": "with 12 outer waters", "equation": "[Pt(OH)₄(H₂O)₂] + C₂H₈N₂ ⇌ [Pt(C₂H₈N₂)(OH)₄] + 2 H₂O", "known_error": "We found too few measured constants of this sort to check it. As a rough guide, this is the check of our binding constants. Against 553 binding constants that were measured, or follow from measured constants, ωB97M-V's values with 12 outer waters were 2.5 powers of ten off on average (50% of their mean size), with a mean error of +1.8.", "scatter": "Independent searches of one solute's outer waters scatter by about 6 kJ/mol, which here is a standard deviation of about 1.3 in the value.", "log₁₀ K of exchange": {"ωB97M-V": 26.7, "PBE0-D3(BJ)": 27.2, "r²SCAN-D4": 25.0, "CCSD(T)": 29.5}, "agreement": "The 4 methods agree in sign, and span 4.5, or 17% of ωB97M-V's value. They share the structures and the model of the water, whose errors aren't in that spread."}, {"model": "with no outer waters", "equation": "[Pt(OH)₄(H₂O)₂] + C₂H₈N₂ ⇌ [Pt(C₂H₈N₂)(OH)₄] + 2 H₂O", "known_error": "We found too few measured constants of this sort to check it. As a rough guide, this is the check of our binding constants. Against 553 binding constants that were measured, or follow from measured constants, ωB97M-V's values with no outer waters were 9.3 powers of ten off on average (185% of their mean size), with a mean error of +9.3.", "log₁₀ K of exchange": {"ωB97M-V": 29.4, "PBE0-D3(BJ)": 30.8, "r²SCAN-D4": 29.2, "LC-ωPBE-D3(BJ)": 32.2, "CCSD(T)": 32.2}, "agreement": "The 5 methods agree in sign, and span 3.0, or 10% of ωB97M-V's value. They share the structures and the model of the water, whose errors aren't in that spread.", "in_another_continuum": {"ωB97M-V in C-PCM": 30.5}}], "free_energy's_parts_kJ_per_mol": {"ωB97M-V energy in a vacuum": -128.1, "ωB97M-V SMD solvation": -38.7, "B3LYP-D4 nuclear motion, with spin and symmetry": -1.0, "total with no outer waters": -167.8, "ωB97M-V change to the model with outer waters": 15.3, "total with 12 outer waters": -152.4}, "species": [{"species": "[Pt(OH)₄(H₂O)₂]", "spin": "singlet", "spins_tried": ["singlet"], "coordination_number": 6, "shape": "octahedral", "opposite_each_other": ["H₂O and OH", "H₂O and OH", "OH and OH"], "bonds_to_the_centre": [{"donor": "OH", "B3LYP-D4_lengths_Å": [1.96, 1.961, 2.013, 2.013], "ωB97M-V_bond_orders": [0.61, 0.61, 0.46, 0.46]}, {"donor": "H₂O", "B3LYP-D4_lengths_Å": [2.11, 2.11], "ωB97M-V_bond_orders": [0.27, 0.27]}], "ωB97M-V_charges_e": {"Pt": 1.73, "H₂O, on average": 0.2, "OH, on average": -0.53}, "most_positive_proton": {"on": "O", "ωB97M-V_charge_e": 0.446, "B3LYP-D4_bond_length_Å": 0.976}, "ωB97M-V_levels_eV": {"highest filled": -9.927, "lowest empty": 0.267}, "ωB97M-V_dipole_D": 5.08, "ωB97M-V_SMD_solvation_energy_kJ_per_mol": -150.3, "CCSD_T1_diagnostic": 0.0178, "B3LYP-D4_zero_point_energy_kJ_per_mol": 275.7, "symmetry_number": 2, "searched": {"relaxations by the learned potential": 264, "constitutions ranked by DFT": 6, "forms that DFT began to relax": 5}, "its_clusters_with_outer_waters": [{"hydrogen_bonds_given_to_the_outer_waters": 7, "hydrogen_bonds_taken_from_them": 9, "ωB97M-V_charge_on_them_e": -0.14, "B3LYP-D4_bonds_to_the_centre_Å": {"OH": [1.979, 1.993, 2.022, 2.022], "H₂O": [2.074, 2.089]}, "ωB97M-V_chemical_potential_less_that_with_no_outer_waters_kJ_per_mol": -37.2}, {"hydrogen_bonds_given_to_the_outer_waters": 7, "hydrogen_bonds_taken_from_them": 8, "ωB97M-V_charge_on_them_e": -0.11, "B3LYP-D4_bonds_to_the_centre_Å": {"OH": [1.987, 1.99, 2.021, 2.023], "H₂O": [2.07, 2.08]}, "ωB97M-V_chemical_potential_less_that_with_no_outer_waters_kJ_per_mol": -41.6}, {"hydrogen_bonds_given_to_the_outer_waters": 5, "hydrogen_bonds_taken_from_them": 8, "ωB97M-V_charge_on_them_e": -0.11, "B3LYP-D4_bonds_to_the_centre_Å": {"OH": [1.981, 1.986, 2.012, 2.028], "H₂O": [2.068, 2.076]}, "ωB97M-V_chemical_potential_less_that_with_no_outer_waters_kJ_per_mol": -37.9}]}, {"species": "C₂H₈N₂", "spin": "singlet", "most_positive_proton": {"on": "N", "ωB97M-V_charge_e": 0.289, "B3LYP-D4_bond_length_Å": 1.022}, "ωB97M-V_most_negative_donor's_charge_e": -0.72, "ωB97M-V_levels_eV": {"highest filled": -8.885, "lowest empty": 1.43}, "ωB97M-V_dipole_D": 0.48, "ωB97M-V_SMD_solvation_energy_kJ_per_mol": -39.3, "CCSD_T1_diagnostic": 0.0093, "B3LYP-D4_zero_point_energy_kJ_per_mol": 288.7, "symmetry_number": 2, "searched": {"relaxations by the learned potential": 132, "constitutions ranked by DFT": 1, "forms that DFT began to relax": 5}, "its_clusters_with_outer_waters": [{"hydrogen_bonds_given_to_the_outer_waters": 0, "hydrogen_bonds_taken_from_them": 2, "ωB97M-V_charge_on_them_e": -0.24, "ωB97M-V_chemical_potential_less_that_with_no_outer_waters_kJ_per_mol": 13.5}, {"hydrogen_bonds_given_to_the_outer_waters": 1, "hydrogen_bonds_taken_from_them": 2, "ωB97M-V_charge_on_them_e": -0.2, "ωB97M-V_chemical_potential_less_that_with_no_outer_waters_kJ_per_mol": 15.6}, {"hydrogen_bonds_given_to_the_outer_waters": 1, "hydrogen_bonds_taken_from_them": 2, "ωB97M-V_charge_on_them_e": -0.24, "ωB97M-V_chemical_potential_less_that_with_no_outer_waters_kJ_per_mol": 13.2}]}, {"species": "[Pt(C₂H₈N₂)(OH)₄]", "spin": "singlet", "spins_tried": ["singlet"], "coordination_number": 6, "shape": "octahedral", "opposite_each_other": ["OH and OH", "OH and amine N of C₂H₈N₂", "OH and amine N of C₂H₈N₂"], "bonds_to_the_centre": [{"donor": "amine N of C₂H₈N₂", "B3LYP-D4_lengths_Å": [2.074, 2.076], "ωB97M-V_bond_orders": [0.41, 0.41]}, {"donor": "OH", "B3LYP-D4_lengths_Å": [2.004, 2.007, 2.02, 2.024], "ωB97M-V_bond_orders": [0.48, 0.48, 0.46, 0.46]}], "ωB97M-V_charges_e": {"Pt": 1.66, "C₂H₈N₂": 0.68, "OH, on average": -0.58}, "most_positive_proton": {"on": "O", "ωB97M-V_charge_e": 0.376, "B3LYP-D4_bond_length_Å": 0.971}, "ωB97M-V_levels_eV": {"highest filled": -9.491, "lowest empty": 0.755}, "ωB97M-V_dipole_D": 11.96, "ωB97M-V_SMD_solvation_energy_kJ_per_mol": -166.6, "CCSD_T1_diagnostic": 0.017, "B3LYP-D4_zero_point_energy_kJ_per_mol": 447.9, "symmetry_number": 2, "searched": {"relaxations by the learned potential": 176, "constitutions ranked by DFT": 5, "forms that DFT began to relax": 7}, "B3LYP-D4_harmonic_wavenumbers_cm⁻¹": "102 116 153 176 186 198 202 212 225 237 243 256 296 298 320 452 520 522 551 552 568 571 745 791 889 893 917 954 956 970 1007 1008 1071 1111 1138 1195 1273 1314 1327 1382 1426 1452 1458 1575 1577 3087 3088 3145 3155 3452 3454 3524 3526 3756 3763 3768 3773", "B3LYP-D4_atoms_Å": "Pt 0.000 0.000 0.000; N 1.465 0.144 1.465; C 1.263 -0.945 2.462; C 0.862 -2.204 1.715; N -0.294 -1.877 0.833; H 2.382 0.054 1.013; H 1.448 1.062 1.921; H 0.462 -0.626 3.143; H 2.181 -1.104 3.045; H 1.683 -2.551 1.071; H 0.595 -3.010 2.412; H -0.414 -2.594 0.111; H -1.163 -1.846 1.377; O -1.436 -0.260 -1.373; O 1.393 -0.778 -1.245; O 0.356 1.820 -0.769; O -1.331 0.793 1.296; H -1.429 0.559 -1.894; H 0.932 -0.913 -2.087; H -0.204 2.423 -0.254; H -2.177 0.788 0.823", "its_clusters_with_outer_waters": [{"hydrogen_bonds_given_to_the_outer_waters": 7, "hydrogen_bonds_taken_from_them": 8, "ωB97M-V_charge_on_them_e": -0.42, "B3LYP-D4_bonds_to_the_centre_Å": {"amine N of C₂H₈N₂": [2.07, 2.072], "OH": [2.019, 2.027, 2.028, 2.03]}, "ωB97M-V_chemical_potential_less_that_with_no_outer_waters_kJ_per_mol": -27.5}], "the_first_cluster's_B3LYP-D4_atoms_Å": "Pt 0.000 0.000 0.000; N 1.722 0.233 1.124; C 1.895 -0.953 2.004; C 1.532 -2.184 1.195; N 0.177 -1.970 0.615; H 2.518 0.311 0.476; H 1.715 1.109 1.667; H 1.223 -0.838 2.865; H 2.930 -1.005 2.367; H 2.237 -2.325 0.365; H 1.534 -3.089 1.819; H 0.003 -2.624 -0.153; H -0.540 -2.147 1.335; O -1.706 -0.318 -1.049; O 1.122 -0.414 -1.640; O -0.062 1.937 -0.565; O -1.076 0.379 1.677; H -1.533 0.000 -1.957; H 0.620 -0.074 -2.412; H -0.694 2.425 0.002; H -1.961 0.664 1.380; O -0.395 2.635 2.996; H 0.537 2.828 2.759; H -0.582 1.758 2.566; O 1.997 4.302 -3.074; H 2.184 3.959 -2.164; H 1.954 5.265 -2.977; O -3.472 1.329 0.214; H -2.883 0.780 -0.364; H -3.010 2.184 0.318; O 1.024 -2.993 -2.416; H 1.126 -2.039 -2.147; H 1.312 -3.031 -3.340; O -0.649 0.434 -3.652; H -0.594 1.423 -3.631; H -0.702 0.174 -4.583; O 2.326 3.105 -0.617; H 1.413 2.692 -0.589; H 2.900 2.347 -0.871; O -1.792 -2.929 -1.976; H -0.852 -3.041 -2.231; H -1.821 -2.012 -1.609; O -1.640 -1.876 3.001; H -1.044 -1.955 3.760; H -1.450 -0.977 2.616; O 2.223 3.047 2.123; H 3.071 3.194 2.567; H 2.389 3.170 1.155; O -0.516 3.032 -2.986; H -0.391 2.627 -2.086; H 0.325 3.518 -3.139; O -1.880 3.588 0.916; H -1.741 4.521 0.697; H -1.363 3.416 1.744; O 3.495 0.681 -1.266; H 2.648 0.237 -1.563; H 4.201 0.355 -1.841"}], "notes_on_the_results": {"doubts": ["C₂H₈N₂: In a cluster with outer waters: It has an imaginary wavenumber of 102i cm⁻¹, which was counted as real, so it may not be a minimum."]}, "run_times": ["a search by a learned potential (OrbMol-v2, with a cheap continuum), with single points by B3LYP-D4 in C-PCM water in PySCF, 3 runs (3 to 15 atoms): 18 to 106 s each on 8 vCPUs (AMD EPYC).", "relaxation of the likeliest forms by B3LYP-D4 in C-PCM water, in PySCF, 2 runs (15 to 24 atoms): 285 to 292 s each on 8 vCPUs (AMD EPYC).", "a search by a learned potential (OrbMol-v2, with a cheap continuum), with single points and forces by B3LYP-D4 in C-PCM water in PySCF, 2 runs (15 to 24 atoms): 138 to 271 s each on 8 vCPUs (AMD EPYC).", "relaxation of the likeliest forms by B3LYP-D4 in C-PCM water, in PySCF, 2 runs (3 to 12 atoms): 17 to 76 s each on 4 vCPUs (AMD EPYC).", "vibrations by B3LYP-D4 in C-PCM water, in PySCF, 2 runs (3 to 12 atoms): 5 to 132 s each on 4 vCPUs (AMD EPYC).", "def2-TZVPD single points in PySCF, in four functionals in SMD water, and in ωB97M-V also in C-PCM and a vacuum, 12 runs (3 to 21 atoms): 11 to 871 s each on 4 vCPUs (AMD EPYC).", "vibrations by B3LYP-D4 in C-PCM water, in PySCF, 2 runs (15 to 21 atoms): 176 to 484 s each on 16 vCPUs (AMD EPYC).", "a search of outer waters by a learned potential (OrbMol-v2, with a cheap continuum), 7 runs (48 to 57 atoms): 456 to 1,118 s each on 32 vCPUs (AMD EPYC, Intel Xeon).", "relaxation with outer waters by B3LYP-D4 in C-PCM water, in PySCF, 7 runs (48 to 57 atoms): 672 to 1,102 s each on 16 vCPUs (AMD EPYC, Intel Xeon).", "vibrations with outer waters by B3LYP-D4 in C-PCM water, in PySCF, 11 runs (48 to 57 atoms): 1,394 to 5,833 s each on 32 vCPUs (AMD EPYC, Intel Xeon).", "def2-TZVPD single points in PySCF, in three functionals in SMD water, 6 runs (48 to 51 atoms): 549 to 1,348 s each on 16 vCPUs (AMD EPYC).", "def2-TZVPD single points in PySCF, in three functionals in SMD water (57 atoms): 764 s on 32 vCPUs (AMD EPYC)."]}